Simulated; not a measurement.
{"formula": "ScAgGe", "space_group": "Pnma", "property": "band gap", "method": {"name": "HSE06, without phonons or spin–orbit coupling", "program": "dft", "known_error": "In our tests HSE06 closed several narrow gaps, of up to 0.3 eV, and an optical one of 0.75 eV. A zero can also be false where the real crystal has a lower symmetry."}, "caution": "The crystal's structure or ground state is in some doubt; see the notes after the results.", "structure": {"cell": {"a": 6.835, "b": 4.07, "c": 7.944}, "sites": [["Sc", "4c", 0.0358, 0.25, 0.1814], ["Ag", "4c", 0.137, 0.25, 0.5558], ["Ge", "4c", 0.2362, 0.25, 0.872]], "relaxed_in": "r²SCAN", "starting_structure": "a calculated one from the Open Quantum Materials Database"}, "values": {"band_gap_eV": 0.0}, "ground_state": {"method": "r²SCAN", "program": "dft", "energy_above_hull_meV_per_atom": 8, "band_gap_eV": 0.0, "magnetic_order": "none"}, "notes_on_the_results": {"notes": ["The valence and conduction bands overlap, by at least 0.25 eV.", "The remaining notes are on the crystal's structure and ground state.", "The crystal lies 8 meV per atom above another structure of this formula, one from the Materials Project in space group P-62m.", "The ground state's bands, in r²SCAN, touch or overlap only slightly, and that functional can close a real gap."]}, "run_times": {"this_property": ["HSE06 single point with band energies (12 atoms, 72 k-points, bands at 8 k-points): 38 s on 16 vCPUs (AMD EPYC)."]}}